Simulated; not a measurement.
{"what": "Decomposition of (CH3)2NNH2 in the gas", "formula": "C2H8N2", "about": "The first step by which one uncharged molecule falls into two, in the gas, which competes with atomic layer deposition. Routes of several steps, chains of radicals, reactions between molecules and those on surfaces weren't searched, and any of them can be far faster. The molecule is a precursor, a co-reactant or a possible by-product of a cycle that deposits a conductor, and may never have been made. Formulas show which atoms are joined, and no multiple bonds.", "method": {"program": "The DFT code, in Gaussian basis sets, with all electrons and scalar relativity (X2C), but for the values that are marked as in plane waves.", "search": "The learned potential OrbMol-v2 searched each species' shapes, conformers and spins. It also ranked the breaking of every bond outside a ring, and the usual eliminations, in which an atom or group moves through a ring of up to six to another that then leaves. It sought the saddles of up to six with low products. DFT followed the loss of each ligand from a metal, and what the potential found likeliest of the rest. Retro-ene steps, those that break two bonds of a ring, and most within one alkyl group weren't searched.", "structures": "The lowest few forms of each low spin, and the saddles, were relaxed in PBE0-D3(BJ), which also gave the harmonic vibrations. That used x2c-TZVPPall on C and H, and the energies' basis on other atoms.", "energies": "Single points on those structures, each with a search for lower electronic states, in x2c-TZVPPall (quadruple zeta from K on) with added diffuse functions, and with no counterpoise correction. Open shells are unrestricted, and so is a singlet where that lowers it. Each species has the spin that is lowest in ωB97M-V, which is the main method, and a saddle has the molecule's. ωB97M(2) is a double hybrid, which can fail badly for a partly filled d shell.", "CCSD(T)": "On restricted Hartree–Fock orbitals, in x2c-TZVPPall, plus MP2's change on going to x2c-QZVPPall with added diffuse functions. Hf to Hg instead have cc-pwCVTZ-PP and cc-pwCVQZ-PP, with core potentials. The valence is correlated, with any shells just under it. It isn't extrapolated to a complete basis.", "plane_waves": "Four functionals that are used on metals' surfaces are shown for comparison, and enter no rate. They are PAW single points on the same structures and spins, with 10 Å or more between periodic images, and cutoffs centred on 510 or 570 eV. RPBE has no dispersion, and optB88-vdW is close kin to rev-vdW-DF2, so their agreement shows little.", "thermal_terms": "An ideal gas of rigid rotors with unscaled harmonic vibrations, in one conformer. The entropy of modes under about 100 cm⁻¹ is damped by Grimme's formula. All the methods share these terms, and the spin–orbit shift.", "charges_and_bond_orders": "Intrinsic charges come from the DFT code's own form of intrinsic atomic orbitals, and bond orders are Wiberg–Mayer indices in similar orbitals.", "rates": "A channel with a saddle has transition-state theory's rate, with no tunnelling. One without is a rough ceiling, as no path was calculated: the equilibrium constant, times the rate at which its products would rejoin at every collision of hard spheres 5 Å across. That ceiling and kT/h cap every channel. A barrier to rejoining, a change of spin or the need to line up can make the real rate lower by powers of ten. Each is then slowed to 100 Pa of N2 by Lindemann and Hinshelwood's formula, with strong collisions and harmonic states. They're forward rates alone, and an error of 10 kJ/mol changes one 8-fold at 300 °C. The shared entropies' error can be tenfold too, and isn't in the spread."}, "check_against_measurements": "On 36 measured main-group bond enthalpies (nearly all to H, halogens or alkyls, and none of them to Ga or In), ωB97M-V is off by a mean of 10 kJ/mol (3.1%), and passes the marks that were set beforehand. A check on 9 measured activation energies (of β-hydride elimination from alkyls of B, Al and Ga, and of the decay of SiH4, Si2H6 and GeH4) missed its marks, as only 5 gave a saddle in PBE0. With ωB97M-V added for such saddles, 9 of the same cases give one, and ωB97M-V is off by a mean of 10 kJ/mol (6.3%), and most on Si2H6, whose saddle lies under its products. Its changes between like molecules are 83% off, and too few are clear for a verdict. Those had too few cases like this molecule's fastest channel to check it. Against 5 measured rates of silanes' and aluminium alkyls' eliminations at high pressure, the rates were off by a mean factor of 18.1 in ωB97M-V, 19.8 in PBE0-D3(BJ) and 86.0 in r²SCAN-D4. As free-energy barriers, in ωB97M-V, 8 differences between them of over 0.2 eV (0.68 on average) were 29% off, and 100% had the right sign. So ωB97M-V missed our pass mark (tenfold, with differences under 50% off and 85% right in sign). No transition metal's rate was checked, nor the slowing at low pressure.", "searched": {"starts_of_the_molecule": 24, "channels_ranked_by_the_learned_potential": 5, "saddles_sought": 1, "saddles_that_it_found": 1}, "channels": [{"reaction": "(CH3)2NNH2 → N(CH3)2 + NH2", "how": "a covalent bond breaks", "products_less_the_molecule": {"enthalpy_at_298_K_kJ_per_mol": {"ωB97M-V": 259.3, "PBE0-D3(BJ)": 248.9, "r²SCAN-D4": 225.1, "ωB97M(2)": 265.2, "CCSD(T)": 256.3}, "agreement": "They agree on its sign, and span 40 kJ/mol, or 15% of ωB97M-V's.", "the_same_in_plane_waves": {"rev-vdW-DF2": 262.6, "r²SCAN+rVV10": 228.5, "optB88-vdW": 250.6, "RPBE": 216.8}, "PBE0-D3(BJ)_entropy_at_298_K_and_1_bar_J_per_mol_K": 174}, "ceiling_on_the_forward_rate_at_300_°C": {"log10_per_s_in_100_Pa_of_N2": {"ωB97M-V": -5.0, "PBE0-D3(BJ)": -4.2, "r²SCAN-D4": -2.6, "ωB97M(2)": -5.4, "CCSD(T)": -4.7}, "in_ωB97M-V": {"at_high_pressure": {"log10_per_s": -4.6, "Arrhenius_energy_kJ_per_mol": 257, "log10_of_the_prefactor_per_s": 18.8}, "log10_of_the_share_of_10_Pa_of_this_reactant_that_this_step_alone_would_split_at_equilibrium": -5.3}}}, {"reaction": "(CH3)2NNH2 → CH3NNH2 + CH3", "how": "a covalent bond breaks", "products_less_the_molecule": {"enthalpy_at_298_K_kJ_per_mol": {"ωB97M-V": 266.9, "PBE0-D3(BJ)": 253.9, "r²SCAN-D4": 230.1, "ωB97M(2)": 273.3, "CCSD(T)": 268.3}, "agreement": "They agree on its sign, and span 43 kJ/mol, or 16% of ωB97M-V's.", "the_same_in_plane_waves": {"rev-vdW-DF2": 256.4, "r²SCAN+rVV10": 232.7, "optB88-vdW": 248.6, "RPBE": 216.8}, "PBE0-D3(BJ)_entropy_at_298_K_and_1_bar_J_per_mol_K": 174}, "ceiling_on_the_forward_rate_at_300_°C": {"log10_per_s_in_100_Pa_of_N2": {"ωB97M-V": -5.5, "PBE0-D3(BJ)": -4.6, "r²SCAN-D4": -3.0, "ωB97M(2)": -6.0, "CCSD(T)": -5.6}, "in_ωB97M-V": {"at_high_pressure": {"log10_per_s": -5.1, "Arrhenius_energy_kJ_per_mol": 267, "log10_of_the_prefactor_per_s": 19.2}, "log10_of_the_share_of_10_Pa_of_this_reactant_that_this_step_alone_would_split_at_equilibrium": -5.6}}}, {"reaction": "(CH3)2NNH2 → CH3NCH2 + NH3", "how": "H moves from C to N through a ring of 4 atoms, and the bond between that N and N breaks", "products_less_the_molecule": {"enthalpy_at_298_K_kJ_per_mol": {"ωB97M-V": -42.8, "PBE0-D3(BJ)": -30.5, "r²SCAN-D4": -40.8, "ωB97M(2)": -43.7, "CCSD(T)": -49.6}, "agreement": "They agree on its sign, and span 19 kJ/mol, or 45% of ωB97M-V's.", "the_same_in_plane_waves": {"rev-vdW-DF2": -39.3, "r²SCAN+rVV10": -36.9, "optB88-vdW": -43.9, "RPBE": -69.4}, "PBE0-D3(BJ)_entropy_at_298_K_and_1_bar_J_per_mol_K": 152}, "saddle": {"notes": "It's the lowest of 16 tries with the learned potential, refined in PBE0-D3(BJ). It was followed downhill to both sides in PBE0-D3(BJ).", "over_the_molecule": {"enthalpy_at_298_K_kJ_per_mol": {"ωB97M-V": 291.8, "PBE0-D3(BJ)": 287.9, "r²SCAN-D4": 284.2, "ωB97M(2)": 295.0, "CCSD(T)": 295.0}, "agreement": "They agree on its sign, and span 11 kJ/mol, or 4% of ωB97M-V's.", "the_same_in_plane_waves": {"rev-vdW-DF2": 267.3, "r²SCAN+rVV10": 283.6, "optB88-vdW": 272.7, "RPBE": 268.7}, "PBE0-D3(BJ)_entropy_at_298_K_and_1_bar_J_per_mol_K": -1}, "in_PBE0-D3(BJ)": {"imaginary_wavenumber_cm⁻¹": 544, "breaking": [{"bond": "C–H", "length_Å": 1.887, "PBE0_order": 0.21}, {"bond": "N–N", "length_Å": 1.488, "PBE0_order": 0.91}], "forming": [{"bond": "N–H", "length_Å": 1.075, "PBE0_order": 0.65}], "atoms_Å": "C 0.000 0.000 0.000; H 1.021 -0.327 1.553; H 0.107 -0.577 -0.917; H -0.967 0.513 0.049; N 1.109 0.910 0.169; C 0.818 2.327 0.104; H -0.033 2.606 0.750; H 1.686 2.936 0.373; H 0.550 2.557 -0.924; N 1.562 0.601 1.553; H 2.580 0.569 1.650; H 1.153 1.222 2.264"}}, "forward_rate_at_300_°C": {"log10_per_s_in_100_Pa_of_N2": {"ωB97M-V": -13.6, "PBE0-D3(BJ)": -13.2, "r²SCAN-D4": -12.9, "ωB97M(2)": -13.9, "CCSD(T)": -13.9}, "in_ωB97M-V": {"at_high_pressure": {"log10_per_s": -13.6, "Arrhenius_energy_kJ_per_mol": 296, "log10_of_the_prefactor_per_s": 13.4}, "log10_of_the_share_of_10_Pa_of_this_reactant_that_this_step_alone_would_split_at_equilibrium": 0.0}}}], "these_channels_together": {"conditions": "10 Pa of the vapour in 100 Pa of N2. In ωB97M-V at 300 °C the fastest is (CH3)2NNH2 → N(CH3)2 + NH2, which has only a ceiling. It's for single molecules, with no oligomer counted.", "fastest_of_them_at_300_°C": "the same in every method", "log10_of_the_ceiling_on_the_forward_rate_per_s": {"100 °C": {"ωB97M-V": -17.2, "PBE0-D3(BJ)": -15.7, "r²SCAN-D4": -12.6, "ωB97M(2)": -18.0, "CCSD(T)": -16.8}, "200 °C": {"ωB97M-V": -9.6, "PBE0-D3(BJ)": -8.5, "r²SCAN-D4": -6.3, "ωB97M(2)": -10.2, "CCSD(T)": -9.4}, "300 °C": {"ωB97M-V": -4.9, "PBE0-D3(BJ)": -4.0, "r²SCAN-D4": -2.4, "ωB97M(2)": -5.3, "CCSD(T)": -4.7}, "400 °C": {"ωB97M-V": -1.7, "PBE0-D3(BJ)": -1.1, "r²SCAN-D4": 0.1, "ωB97M(2)": -2.0, "CCSD(T)": -1.6}}, "spread_across_methods_in_powers_of_ten": {"100 °C": 5.4, "200 °C": 3.9, "300 °C": 2.9, "400 °C": 2.2}, "°C_at_which_the_ceiling_on_the_forward_rate_reaches_0.01_per_s": {"ωB97M-V": 390, "PBE0-D3(BJ)": 365, "r²SCAN-D4": 315, "ωB97M(2)": 400, "CCSD(T)": 385}, "°C_at_which_(CH3)2NNH2 → N(CH3)2 + NH2_alone_would_split_1%_of_10_Pa_of_its_reactant_at_equilibrium": {"ωB97M-V": 520, "PBE0-D3(BJ)": 490, "r²SCAN-D4": 415, "ωB97M(2)": 540, "CCSD(T)": 515}}, "species": [{"species": "(CH3)2NNH2", "spin_in_ωB97M-V": "singlet", "in_PBE0-D3(BJ)": {"bond_lengths_Å": {"C–H": [1.09, 1.1, 1.11], "C–N": [1.44, 1.45], "N–N": [1.41], "N–H": [1.01, 1.02]}, "dipole_moment_D": 1.53, "highest_filled_level_eV": -6.44, "orbital_gap_eV": 6.2, "zero_point_energy_kJ_per_mol": 287.3, "entropy_at_298_K_J_per_mol_K": 300, "atoms_Å": "C 0.000 0.000 0.000; H 0.392 -0.981 0.274; H -0.322 -0.039 -1.042; H -0.885 0.209 0.628; N 1.030 1.000 0.159; C 0.579 2.306 -0.259; H -0.284 2.662 0.329; H 1.393 3.019 -0.142; H 0.284 2.268 -1.309; N 1.503 1.083 1.486; H 2.106 0.288 1.657; H 0.726 1.026 2.148"}}, {"species": "N(CH3)2", "spin_in_ωB97M-V": "doublet", "in_PBE0-D3(BJ)": {"bond_lengths_Å": {"C–H": [1.09, 1.1], "C–N": [1.43]}, "atoms_Å": "C 0.000 0.000 0.000; H 0.303 0.885 -0.580; H 0.842 -0.690 0.051; H -0.813 -0.475 -0.570; N -0.434 0.366 1.310; C -1.540 1.269 1.267; H -2.394 0.826 0.733; H -1.858 1.538 2.274; H -1.280 2.189 0.720"}}, {"species": "NH2", "spin_in_ωB97M-V": "doublet", "in_PBE0-D3(BJ)": {"bond_lengths_Å": {"N–H": [1.03]}, "atoms_Å": "N 0.000 0.000 0.000; H 0.646 0.150 -0.782; H -0.129 -1.017 0.002"}}, {"species": "CH3", "spin_in_ωB97M-V": "doublet", "in_PBE0-D3(BJ)": {"bond_lengths_Å": {"C–H": [1.08]}, "atoms_Å": "C 0.000 0.000 0.000; H 0.208 0.568 0.894; H -0.318 -1.029 0.076; H 0.110 0.460 -0.970"}}, {"species": "CH3NNH2", "spin_in_ωB97M-V": "doublet", "in_PBE0-D3(BJ)": {"bond_lengths_Å": {"C–H": [1.09, 1.1], "C–N": [1.43], "N–N": [1.34], "N–H": [1.01, 1.02]}, "atoms_Å": "C 0.000 0.000 0.000; H -0.084 1.074 -0.156; H 0.004 -0.493 -0.982; H 0.971 -0.208 0.479; N -1.102 -0.445 0.801; N -0.958 -1.737 1.110; H -1.582 -2.047 1.837; H -0.017 -2.116 1.177"}}, {"species": "CH3NCH2", "spin_in_ωB97M-V": "singlet", "in_PBE0-D3(BJ)": {"bond_lengths_Å": {"C–H": [1.09, 1.1], "C–N": [1.26, 1.44]}, "atoms_Å": "C 0.000 0.000 0.000; H 0.490 0.944 -0.275; H -1.029 0.052 0.350; N 0.572 -1.117 -0.072; C 1.933 -1.149 -0.540; H 2.561 -1.608 0.227; H 1.991 -1.792 -1.421; H 2.336 -0.158 -0.790"}}, {"species": "NH3", "spin_in_ωB97M-V": "singlet", "in_PBE0-D3(BJ)": {"bond_lengths_Å": {"N–H": [1.01]}, "atoms_Å": "N 0.000 0.000 0.000; H 0.596 0.216 -0.789; H -0.093 -1.007 0.032; H -0.916 0.374 -0.212"}}], "relaxed_again_in_plane_waves": {"method": "From the same search, relaxed in rev-vdW-DF2 with the spin held, and with vibrations by finite differences. Its entropy is harmonic, at 1 bar, with softer modes raised to 50 cm⁻¹.", "species": [{"species": "(CH3)2NNH2", "in_rev-vdW-DF2": {"spin": "singlet", "entropy_at_298_K_J_per_mol_K": 296, "wavenumbers_cm⁻¹_(imaginary_as_negative)": "251 282 290 394 423 453 802 910 999 1048 1078 1126 1200 1236 1298 1384 1409 1427 1435 1441 1454 1606 2804 2819 2972 2988 3018 3046 3191 3415"}}]}, "run_times": ["search over shapes, conformers and spins, with the learned potential OrbMol-v2, 7 runs (3 to 12 atoms): 10 to 30 s each on 4 vCPUs (AMD EPYC, Intel Xeon).", "rev-vdW-DF2 relaxations and vibrations in plane waves, in the DFT code (12 atoms): 648 s on 8 vCPUs (AMD EPYC).", "single points in four functionals in plane waves, in the DFT code, 9 runs (3 to 12 atoms): 43 to 94 s each on 8 vCPUs (AMD EPYC).", "PBE0-D3(BJ) relaxations and vibrations, in the DFT code, 7 runs (3 to 12 atoms): 8 to 47 s each on 4 vCPUs (AMD EPYC).", "single points in four functionals, with PBE0's charges and bond orders, in the DFT code, 8 runs (3 to 12 atoms): 8 to 37 s each on 4 vCPUs (AMD EPYC).", "survey of the ways to fall apart, with the learned potential OrbMol-v2 (12 atoms): 15 s on 4 vCPUs (AMD EPYC).", "CCSD(T) in a triple-zeta basis, and MP2 in a quadruple-zeta one, in the DFT code, 5 runs (8 to 12 atoms): 12 to 25 s each on 8 vCPUs (AMD EPYC).", "CCSD(T) in a triple-zeta basis, and MP2 in a quadruple-zeta one, in the DFT code, 3 runs (3 to 4 atoms): 4 to 5 s each on 4 vCPUs (AMD EPYC).", "search for a saddle point, with the learned potential OrbMol-v2 (12 atoms): 88 s on 4 vCPUs (AMD EPYC).", "PBE0-D3(BJ) saddle search and vibrations, in the DFT code (12 atoms): 102 s on 4 vCPUs (AMD EPYC)."]}